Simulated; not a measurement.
{"series": "Binding of C₂H₄NO₂⁻, to give Fe(III) with n × glycinate, at a net charge of +3 − n", "what_changes": "the number of ligands, n", "about": "These values are gathered from the members' own records, and the series may have further members that aren't given here. A pair of members is compared in the methods that have both. The methods disagree on it if two put it in opposite orders, each by more than any stated margin, and it's otherwise too close to tell if one is within that margin. Signs are counted likewise. A percentage is null where the mean size is within the margin. Agreement between methods doesn't show that they're right.", "quantities": [{"quantity": "log₁₀ K of binding, with 12 outer waters", "methods_and_checks": ["Single points in def2-TZVPD and SMD water, with any CCSD(T) in a local approximation (DLPNO) and near its basis limit, on B3LYP-D4's structures and vibrations of the lowest forms that a learned potential proposed, at 25 °C. Any CCSD(T) has ωB97M-V's outer waters. All methods share their arrangements, which scatter by about 6 kJ/mol a solute, so small differences between members may be chance. Against 553 binding constants that were measured, or follow from measured constants, ωB97M-V's values with 12 outer waters were 2.5 powers of ten off on average (50% of their mean size), with a mean error of +1.8. The other methods' average misses were: PBE0-D3(BJ) 3.3, r²SCAN-D4 2.9, CCSD(T) 2.5 (on 131). Between like-charged cases that differ only in the ion or the ligand, the 2741 changes were off by 67% of their measured mean size, and 92% of the 1754 of a power of ten or more had the right sign. Within one oxidation state, the 2708 changes were off by 67% of their measured mean size, and 92% of the 1736 of a power of ten or more had the right sign. The check of ωB97M-V, whose marks were 2 powers of ten, 50% and 85%, was missed."], "members": [{"member": "n = 1", "note": "[Fe(H₂O)₆]³⁺ + C₂H₄NO₂⁻ ⇌ [Fe(C₂H₅NO₂)(OH)(H₂O)₄]²⁺ + H₂O.", "ωB97M-V": 9.8, "PBE0-D3(BJ)": 10.0, "r²SCAN-D4": 10.1}, {"member": "n = 2", "note": "[Fe(C₂H₅NO₂)(OH)(H₂O)₄]²⁺ + C₂H₄NO₂⁻ ⇌ [Fe(C₂H₄NO₂)₂(H₂O)₂]⁺ + 3 H₂O.", "ωB97M-V": 7.6, "PBE0-D3(BJ)": 9.0, "r²SCAN-D4": 6.2}, {"member": "n = 3", "note": "[Fe(C₂H₄NO₂)₂(H₂O)₂]⁺ + C₂H₄NO₂⁻ ⇌ [Fe(C₂H₄NO₂)₃] + 2 H₂O.", "ωB97M-V": 5.6, "PBE0-D3(BJ)": 6.5, "r²SCAN-D4": 4.4}], "agreement": {"margin": 0.5, "all methods": {"on_each_member's_sign": {"agree": 3, "disagree": 0}, "on_each_pair's_order": {"agree": 3, "disagree": 0}}, "PBE0-D3(BJ) against ωB97M-V": {"on_each_member's_sign": {"agree": 3, "disagree": 0}, "on_each_pair's_order": {"agree": 3, "disagree": 0}, "mean_difference": 0.833, "mean_absolute_difference_as_percent_of_the_mean_size": 10.9, "mean_absolute_difference_in_changes_between_members_as_percent_of_their_mean_size": 28.6}, "r²SCAN-D4 against ωB97M-V": {"on_each_member's_sign": {"agree": 3, "disagree": 0}, "on_each_pair's_order": {"agree": 3, "disagree": 0}, "mean_difference": -0.767, "mean_absolute_difference_as_percent_of_the_mean_size": 12.6, "mean_absolute_difference_in_changes_between_members_as_percent_of_their_mean_size": 40.5}}}, {"quantity": "log₁₀ K of binding, with no outer waters", "methods_and_checks": ["Single points in def2-TZVPD and SMD water, with any CCSD(T) in a local approximation (DLPNO) and near its basis limit, on B3LYP-D4's structures and vibrations of the lowest forms that a learned potential proposed, at 25 °C. Each species' form was chosen by ωB97M-V, allowing for outer waters, and so needn't be its lowest without them, or in another method. Against 553 binding constants that were measured, or follow from measured constants, ωB97M-V's values with no outer waters were 9.3 powers of ten off on average (185% of their mean size), with a mean error of +9.3. The other methods' average misses were: PBE0-D3(BJ) 10.0, r²SCAN-D4 10.1, LC-ωPBE-D3(BJ) 10.4, CCSD(T) 9.1 (on 188). Between like-charged cases that differ only in the ion or the ligand, the 2741 changes were off by 121% of their measured mean size, and 93% of the 1754 of a power of ten or more had the right sign. Within one oxidation state, the 2708 changes were off by 120% of their measured mean size, and 93% of the 1736 of a power of ten or more had the right sign. The check of ωB97M-V, whose marks were 2 powers of ten, 50% and 85%, was missed."], "members": [{"member": "n = 1", "note": "[Fe(H₂O)₆]³⁺ + C₂H₄NO₂⁻ ⇌ [Fe(C₂H₅NO₂)(OH)(H₂O)₄]²⁺ + H₂O.", "ωB97M-V": 24.3, "PBE0-D3(BJ)": 25.6, "r²SCAN-D4": 27.4, "LC-ωPBE-D3(BJ)": 25.6}, {"member": "n = 2", "note": "[Fe(C₂H₅NO₂)(OH)(H₂O)₄]²⁺ + C₂H₄NO₂⁻ ⇌ [Fe(C₂H₄NO₂)₂(H₂O)₂]⁺ + 3 H₂O.", "ωB97M-V": 16.4, "PBE0-D3(BJ)": 17.3, "r²SCAN-D4": 15.2, "LC-ωPBE-D3(BJ)": 18.5}, {"member": "n = 3", "note": "[Fe(C₂H₄NO₂)₂(H₂O)₂]⁺ + C₂H₄NO₂⁻ ⇌ [Fe(C₂H₄NO₂)₃] + 2 H₂O.", "ωB97M-V": 16.2, "PBE0-D3(BJ)": 16.9, "r²SCAN-D4": 16.0, "LC-ωPBE-D3(BJ)": 17.7}], "agreement": {"margin": 0.5, "all methods": {"on_each_member's_sign": {"agree": 3, "disagree": 0}, "on_each_pair's_order": {"agree": 2, "disagree": 1}}, "PBE0-D3(BJ) against ωB97M-V": {"on_each_member's_sign": {"agree": 3, "disagree": 0}, "on_each_pair's_order": {"agree": 2, "disagree": 0, "too_close_to_tell": 1}, "mean_difference": 0.967, "mean_absolute_difference_as_percent_of_the_mean_size": 5.1, "mean_absolute_difference_in_changes_between_members_as_percent_of_their_mean_size": 7.4}, "r²SCAN-D4 against ωB97M-V": {"on_each_member's_sign": {"agree": 3, "disagree": 0}, "on_each_pair's_order": {"agree": 2, "disagree": 0, "too_close_to_tell": 1}, "mean_difference": 0.567, "mean_absolute_difference_as_percent_of_the_mean_size": 7.9, "mean_absolute_difference_in_changes_between_members_as_percent_of_their_mean_size": 53.1}, "LC-ωPBE-D3(BJ) against ωB97M-V": {"on_each_member's_sign": {"agree": 3, "disagree": 0}, "on_each_pair's_order": {"agree": 2, "disagree": 0, "too_close_to_tell": 1}, "mean_difference": 1.63, "mean_absolute_difference_as_percent_of_the_mean_size": 8.6, "mean_absolute_difference_in_changes_between_members_as_percent_of_their_mean_size": 9.9}}}, {"quantity": "the product's shortest bond from the centre to that ligand, in Å", "methods_and_checks": ["B3LYP-D4 in C-PCM water, with no outer waters. Each species' form was chosen by ωB97M-V, allowing for outer waters, and so needn't be its lowest without them, or in another method."], "members": [{"member": "n = 1", "note": "In [Fe(C₂H₅NO₂)(OH)(H₂O)₄]²⁺.", "B3LYP-D4": 2.015}, {"member": "n = 2", "note": "In [Fe(C₂H₄NO₂)₂(H₂O)₂]⁺.", "B3LYP-D4": 1.965}, {"member": "n = 3", "note": "In [Fe(C₂H₄NO₂)₃].", "B3LYP-D4": 1.993}]}]}